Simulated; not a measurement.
{"material": "Ni(111) on Sr-ended SrHfO₃(010) (orthorhombic perovskite structure)", "family": "metal films on oxides and halides", "design": {"metal": "Ni(111)", "substrate": "SrHfO3(010):Sr"}, "interface": "Ni(111) on Sr-ended SrHfO₃(010) (orthorhombic perovskite structure)", "metal_structure": "fcc", "model": "A clean film on a clean face, at 0 K. It is strained to a common cell with at least six of its atoms to a layer, and never to a smaller one or a multiple of that, even where the two lattices match, so it usually meets the face at many different sites. The work of adhesion is the work to part them, or twice the metal's surface energy if that is less. The contact angle follows from it by the Young–Dupré equation.", "method": "r²SCAN+rVV10 with PAW at 450 eV, in the DFT code. The learned potential PET-MAD searched for the face's reconstruction and the film's placing, and DFT relaxed the lowest that it found, with the ceramic's lower half held and the film's outer layers rigid. There is no dipole correction. Each material's crystal and surface energy, and an insulator's band edges, were calculated once beforehand, and aren't among this design's timed runs.", "check_against_measurements": {"summary": "The work of adhesion was compared with published wetting, mostly read at second hand (Harding 1970, Ogino 1973, Li 1992, Gladkikh 2015, and others). Nearly all is of liquid drops, whose works were divided by 0.78, the median ratio of the liquids' measured tensions to the calculated surface energies. On 46 pairs, changes were 0.73 J/m² off, against 0.84 for predicting none, but changes of substrate alone were no better than predicting none, and Fe, Co and Ni on silica came out about 1 J/m² too low. So the least change is supported only for a change of metal. A single contact angle, fitted to all pairs, does better, at 0.60. Pairs that reacted in the laboratory were left out, though some are allowed here, such as Ti on MgO. The angle was not scored, and the height and the barrier are unchecked. Three pairs that were found later, on Y₂O₃ and BaTiO₃, were missed by 0.4 to 0.6 J/m², and leave those figures nearly as they are. Only 16 of the listed crystals were compared, so the rest are unchecked, as are films of Sb, Bi and compounds.", "properties": {"work of adhesion": {"bar": "missed, with an error in a change of 0.73 J/m² where at most 0.45 was allowed, and 73% of signs right where 80% were needed", "least_change_taken_as_resolved": "0.8 J/m²"}}, "failed": {"a work of adhesion's change between two substrates": "an error in a change of 0.68 J/m², against a bar of 0.45 and 0.60 for predicting no change"}}, "warnings": ["This face's ending names its highest atoms, or an ionic crystal's highest cation, which needn't make up its whole outer plane.", "The pair was screened for reactions by a potential with no spin, which can miss this metal's."], "work_of_adhesion_J_per_m2": 1.27, "work_to_part_J_per_m2": 1.27, "work_to_part_before_sides_relax_J_per_m2": 2.01, "work_to_part_by_PET_MAD_J_per_m2": 1.03, "given_back_as_sides_relax_J_per_m2": {"film": 0.64, "ceramic": 0.1}, "contact_angle_degrees": 119, "metal_surface_energy_J_per_m2": 2.47, "ceramic_surface_energy_mean_of_both_faces_J_per_m2": 1.52, "first_layer_above_highest_ceramic_atom_angstrom": 2.37, "first_layer_to_nearest_ceramic_atom": {"Ni–Sr": {"least_angstrom": 2.85, "mean_angstrom": 3.18, "film_atoms": 20, "film_atoms_near_the_least": 8, "near_means_within_angstrom": 0.35}, "Ni–O": {"least_angstrom": 1.92, "mean_angstrom": 2.95, "film_atoms": 20, "film_atoms_near_the_least": 6, "near_means_within_angstrom": 0.35}, "Ni–Hf": {"least_angstrom": 3.92, "mean_angstrom": 4.77, "film_atoms": 20, "film_atoms_near_the_least": 6, "near_means_within_angstrom": 0.35}}, "in_the_top_angstrom_of_a_cell_of_the_bare_face": "2 O and 2 Sr", "area_angstrom2": 99.8, "film_principal_strains": [-0.0016, -0.0395], "angle_as_laid_between_film_shortest_in_plane_bond_and_face_shortest_repeat_degrees": 14.0, "k_mesh": [3, 2, 1], "electron_barrier_with_HSE06_edges_eV": 2.61, "ceramic_HSE06_gap_on_its_mesh_eV": 5.88, "barrier_range_over_the_middle_atoms_eV": 0.67, "barrier_definition": "The bulk's HSE06 conduction edge, lined up on the electrostatic potential at the slab's middle atoms, less the slab's r²SCAN+rVV10 Fermi level. The range is the span of those atoms' line-ups. That span is between single sites of a thin, relaxed slab, and isn't the mean's error. In 173 test designs the innermost atoms alone moved the mean by at most about 0.25 eV.", "bulk_HSE06_and_r2SCAN_edges_seconds_on_16_CPUs": 79, "crystals": ["SrHfO₃ is indexed in Pnma, with a = 5.781 Å, b = 8.139 Å, c = 5.754 Å, as DFT relaxed it. It started from the Materials Project's entry mp-3378, which PET-MAD relaxed first."], "structure_relaxed_by_PET_MAD": {"cell_angstrom": [[5.754, 5.781, 0.0], [-11.507, 5.781, 0.0], [0.0, 0.0, 25.845]], "elements": ["Sr", "Sr", "Sr", "Sr", "Sr", "Sr", "O", "O", "O", "O", "O", "O", "O", "O", "O", "O", "O", "O", "Hf", "Hf", "Hf", "Hf", "Hf", "Hf", "O", "O", "O", "O", "O", "O", "Sr", "Sr", "Sr", "Sr", "Sr", "Sr", "O", "O", "O", "O", "O", "O", "O", "O", "O", "O", "O", "O", "Hf", "Hf", "Hf", "Hf", "Hf", "Hf", "O", "O", "O", "O", "O", "O", "Ni", "Ni", "Ni", "Ni", "Ni", "Ni", "Ni", "Ni", "Ni", "Ni", "Ni", "Ni", "Ni", "Ni", "Ni", "Ni", "Ni", "Ni", "Ni", "Ni", "Ni", "Ni", "Ni", "Ni", "Ni", "Ni", "Ni", "Ni", "Ni", "Ni", "Ni", "Ni", "Ni", "Ni", "Ni", "Ni", "Ni", "Ni", "Ni", "Ni", "Ni", "Ni", "Ni", "Ni", "Ni", "Ni", "Ni", "Ni", "Ni", "Ni", "Ni", "Ni", "Ni", "Ni", "Ni", "Ni", "Ni", "Ni", "Ni", "Ni", "Ni", "Ni", "Ni", "Ni", "Ni", "Ni", "Ni", "Ni", "Ni", "Ni", "Ni", "Ni", "Ni", "Ni", "Ni", "Ni", "Ni", "Ni", "Ni", "Ni"], "positions_angstrom": [[-0.031, 5.821, 11.6], [-5.771, 5.896, 11.697], [-0.084, 0.121, 11.697], [-2.896, 2.948, 11.596], [-2.768, 8.759, 11.706], [2.897, 3.028, 11.706], [-0.338, 2.974, 11.818], [-0.078, 8.458, 11.84], [-6.01, 8.618, 11.851], [-2.552, 5.571, 11.828], [-8.354, 5.705, 11.852], [2.961, 5.872, 11.842], [1.643, 7.423, 9.848], [-4.117, 7.402, 10.056], [1.611, 1.624, 10.059], [-4.523, 4.527, 9.996], [-4.514, 10.311, 10.012], [1.273, 4.494, 9.957], [-2.889, 5.757, 9.808], [-8.649, 5.78, 9.824], [2.855, 5.782, 9.786], [-5.736, 2.871, 9.792], [-5.73, 8.666, 9.821], [0.001, 2.888, 9.798], [-1.24, 1.242, 9.569], [-1.271, 7.04, 9.551], [-7.007, 7.038, 9.551], [-1.615, 4.154, 9.461], [-7.382, 4.135, 9.599], [4.137, 4.154, 9.605], [-2.844, 2.738, 7.725], [-2.844, 8.519, 7.725], [-8.598, 8.519, 7.725], [-0.032, 5.629, 7.725], [-5.786, 5.629, 7.725], [-5.786, 11.41, 7.725], [2.471, 5.868, 7.725], [-3.282, 5.868, 7.725], [-9.036, 5.868, 7.725], [-5.348, 2.977, 7.725], [-5.348, 8.758, 7.725], [0.405, 2.977, 7.725], [-1.515, 4.258, 6.043], [-7.269, 4.258, 6.043], [-7.269, 10.039, 6.043], [-1.362, 1.368, 6.042], [-1.362, 7.149, 6.042], [-7.115, 7.149, 6.042], [-5.697, 2.867, 5.801], [-5.697, 8.648, 5.801], [0.056, 2.867, 5.801], [-2.933, 5.758, 5.801], [-8.687, 5.758, 5.801], [2.821, 5.758, 5.801], [-4.426, 4.439, 5.5], [-4.426, 10.22, 5.5], [1.328, 4.439, 5.5], [1.549, 7.33, 5.503], [-4.205, 7.33, 5.503], [-9.958, 7.33, 5.503], [-2.822, 11.553, 13.734], [-3.449, 9.258, 14.45], [-4.544, 13.277, 14.31], [-5.106, 10.952, 14.425], [0.001, 14.446, 13.729], [-0.553, 12.153, 14.469], [-6.901, 12.706, 14.424], [-7.418, 10.384, 14.349], [-2.25, 13.838, 14.451], [-8.72, 14.324, 14.402], [-9.109, 12.004, 13.673], [-4.035, 15.6, 14.399], [-10.32, 16.144, 14.383], [-11.046, 13.896, 13.682], [-5.824, 17.208, 14.39], [-6.291, 14.892, 13.702], [-12.631, 15.623, 14.346], [-13.205, 13.252, 14.412], [-8.125, 16.791, 13.722], [-9.76, 18.519, 14.31], [-1.748, 12.651, 16.407], [-2.319, 10.37, 16.294], [-3.474, 14.412, 16.38], [-4.015, 12.08, 16.274], [-4.629, 9.766, 16.4], [0.564, 13.264, 16.289], [-5.777, 13.869, 16.269], [-6.343, 11.516, 16.381], [-1.144, 14.966, 16.295], [-7.433, 15.614, 15.939], [-8.059, 13.273, 16.409], [-8.659, 10.98, 16.277], [-9.166, 17.276, 16.256], [-9.764, 14.988, 16.4], [-10.286, 12.74, 15.83], [-5.18, 16.169, 16.401], [-11.501, 16.698, 16.384], [-12.044, 14.378, 16.281], [-6.873, 17.875, 16.397], [-14.383, 13.811, 16.383], [-0.729, 13.681, 18.344], [-1.304, 11.369, 18.344], [-2.455, 15.416, 18.344], [-3.03, 13.103, 18.344], [-3.606, 10.791, 18.344], [-4.181, 8.478, 18.344], [-4.757, 14.837, 18.344], [-5.332, 12.525, 18.344], [-5.907, 10.213, 18.344], [-6.483, 16.572, 18.344], [-7.058, 14.259, 18.344], [-7.634, 11.947, 18.344], [-8.209, 18.306, 18.344], [-8.784, 15.994, 18.344], [-9.36, 13.681, 18.344], [-9.935, 11.369, 18.344], [-10.51, 17.728, 18.344], [-11.086, 15.416, 18.344], [-11.661, 13.103, 18.344], [-13.387, 14.837, 18.344], [-2.647, 11.754, 20.345], [-3.222, 9.442, 20.345], [-4.373, 13.489, 20.345], [-4.948, 11.176, 20.345], [0.23, 14.645, 20.345], [-0.346, 12.332, 20.345], [-6.675, 12.91, 20.345], [-7.25, 10.598, 20.345], [-2.072, 14.067, 20.345], [-8.401, 14.645, 20.345], [-8.976, 12.332, 20.345], [-3.798, 15.801, 20.345], [-10.127, 16.379, 20.345], [-10.702, 14.067, 20.345], [-5.524, 17.535, 20.345], [-6.099, 15.223, 20.345], [-12.428, 15.801, 20.345], [-13.004, 13.489, 20.345], [-7.825, 16.957, 20.345], [-9.551, 18.692, 20.345]]}, "structure_relaxed_by_DFT": {"cell_angstrom": [[5.754, 5.781, 0.0], [-11.507, 5.781, 0.0], [0.0, 0.0, 25.845]], "elements": ["Sr", "Sr", "Sr", "Sr", "Sr", "Sr", "O", "O", "O", "O", "O", "O", "O", "O", "O", "O", "O", "O", "Hf", "Hf", "Hf", "Hf", "Hf", "Hf", "O", "O", "O", "O", "O", "O", "Sr", "Sr", "Sr", "Sr", "Sr", "Sr", "O", "O", "O", "O", "O", "O", "O", "O", "O", "O", "O", "O", "Hf", "Hf", "Hf", "Hf", "Hf", "Hf", "O", "O", "O", "O", "O", "O", "Ni", "Ni", "Ni", "Ni", "Ni", "Ni", "Ni", "Ni", "Ni", "Ni", "Ni", "Ni", "Ni", "Ni", "Ni", "Ni", "Ni", "Ni", "Ni", "Ni", "Ni", "Ni", "Ni", "Ni", "Ni", "Ni", "Ni", "Ni", "Ni", "Ni", "Ni", "Ni", "Ni", "Ni", "Ni", "Ni", "Ni", "Ni", "Ni", "Ni", "Ni", "Ni", "Ni", "Ni", "Ni", "Ni", "Ni", "Ni", "Ni", "Ni", "Ni", "Ni", "Ni", "Ni", "Ni", "Ni", "Ni", "Ni", "Ni", "Ni", "Ni", "Ni", "Ni", "Ni", "Ni", "Ni", "Ni", "Ni", "Ni", "Ni", "Ni", "Ni", "Ni", "Ni", "Ni", "Ni", "Ni", "Ni", "Ni", "Ni"], "positions_angstrom": [[-0.026, 5.837, 11.58], [-5.768, 5.924, 11.673], [-0.091, 0.129, 11.668], [-2.877, 2.968, 11.572], [-2.742, 8.769, 11.676], [2.904, 3.048, 11.681], [-0.352, 3.006, 11.822], [-0.091, 8.458, 11.846], [-6.05, 8.617, 11.83], [-2.525, 5.574, 11.82], [-8.308, 5.69, 11.829], [2.979, 5.89, 11.837], [1.641, 7.428, 9.854], [-4.116, 7.41, 10.063], [1.608, 1.624, 10.076], [-4.518, 4.534, 10.002], [-4.508, 10.315, 10.02], [1.284, 4.498, 9.96], [-2.884, 5.767, 9.803], [-8.643, 5.786, 9.812], [2.858, 5.793, 9.775], [-5.729, 2.882, 9.786], [-5.727, 8.676, 9.808], [0.006, 2.9, 9.797], [-1.242, 1.26, 9.571], [-1.272, 7.054, 9.556], [-7.012, 7.052, 9.538], [-1.61, 4.162, 9.465], [-7.374, 4.142, 9.582], [4.147, 4.173, 9.596], [-2.844, 2.738, 7.725], [-2.844, 8.519, 7.725], [-8.598, 8.519, 7.725], [-0.032, 5.629, 7.725], [-5.786, 5.629, 7.725], [-5.786, 11.41, 7.725], [2.471, 5.868, 7.725], [-3.282, 5.868, 7.725], [-9.036, 5.868, 7.725], [-5.348, 2.977, 7.725], [-5.348, 8.758, 7.725], [0.405, 2.977, 7.725], [-1.515, 4.258, 6.043], [-7.269, 4.258, 6.043], [-7.269, 10.039, 6.043], [-1.362, 1.368, 6.042], [-1.362, 7.149, 6.042], [-7.115, 7.149, 6.042], [-5.697, 2.867, 5.801], [-5.697, 8.648, 5.801], [0.056, 2.867, 5.801], [-2.933, 5.758, 5.801], [-8.687, 5.758, 5.801], [2.821, 5.758, 5.801], [-4.426, 4.439, 5.5], [-4.426, 10.22, 5.5], [1.328, 4.439, 5.5], [1.549, 7.33, 5.503], [-4.205, 7.33, 5.503], [-9.958, 7.33, 5.503], [-2.815, 11.575, 13.733], [-3.446, 9.286, 14.46], [-4.528, 13.295, 14.342], [-5.102, 10.976, 14.445], [0.015, 14.47, 13.73], [-0.553, 12.182, 14.485], [-6.888, 12.734, 14.453], [-7.406, 10.407, 14.377], [-2.239, 13.859, 14.474], [-8.676, 14.385, 14.425], [-9.098, 12.052, 13.718], [-4.016, 15.62, 14.434], [-10.314, 16.178, 14.421], [-11.007, 13.928, 13.736], [-5.75, 17.299, 14.423], [-6.265, 14.948, 13.757], [-12.629, 15.656, 14.374], [-13.198, 13.285, 14.445], [-8.091, 16.823, 13.773], [-9.759, 18.55, 14.343], [-1.782, 12.634, 16.428], [-2.357, 10.349, 16.331], [-3.51, 14.385, 16.407], [-4.054, 12.061, 16.322], [-4.664, 9.748, 16.418], [0.524, 13.243, 16.336], [-5.805, 13.833, 16.312], [-6.381, 11.491, 16.406], [-1.184, 14.95, 16.339], [-7.49, 15.571, 16.105], [-8.096, 13.241, 16.419], [-8.686, 10.944, 16.317], [-9.221, 17.266, 16.302], [-9.814, 14.968, 16.411], [-10.36, 12.691, 16.118], [-5.223, 16.13, 16.413], [-11.547, 16.68, 16.409], [-12.102, 14.37, 16.321], [-6.933, 17.849, 16.408], [-14.429, 13.794, 16.406], [-0.784, 13.646, 18.385], [-1.359, 11.333, 18.385], [-2.51, 15.38, 18.385], [-3.085, 13.067, 18.385], [-3.661, 10.755, 18.385], [-4.236, 8.443, 18.385], [-4.811, 14.802, 18.385], [-5.387, 12.489, 18.385], [-5.962, 10.177, 18.385], [-6.538, 16.536, 18.385], [-7.113, 14.224, 18.385], [-7.688, 11.911, 18.385], [-8.264, 18.27, 18.385], [-8.839, 15.958, 18.385], [-9.414, 13.646, 18.385], [-9.99, 11.333, 18.385], [-10.565, 17.692, 18.385], [-11.14, 15.38, 18.385], [-11.716, 13.067, 18.385], [-13.442, 14.802, 18.385], [-2.702, 11.719, 20.386], [-3.277, 9.406, 20.386], [-4.428, 13.453, 20.386], [-5.003, 11.14, 20.386], [0.175, 14.609, 20.386], [-0.4, 12.297, 20.386], [-6.729, 12.875, 20.386], [-7.305, 10.562, 20.386], [-2.126, 14.031, 20.386], [-8.456, 14.609, 20.386], [-9.031, 12.297, 20.386], [-3.852, 15.765, 20.386], [-10.182, 16.343, 20.386], [-10.757, 14.031, 20.386], [-5.579, 17.5, 20.386], [-6.154, 15.187, 20.386], [-12.483, 15.765, 20.386], [-13.058, 13.453, 20.386], [-7.88, 16.922, 20.386], [-9.606, 18.656, 20.386]]}, "run_times": ["search of a film's placings with PET-MAD (140 atoms): 204 s on 16 vCPUs (AMD EPYC).", "r²SCAN+rVV10 relaxation of a slab (140 atoms): 1,053 s on 60 vCPUs (Intel Xeon).", "r²SCAN+rVV10 relaxation of a slab, 4 runs (60 to 80 atoms): 49 to 4,013 s each on 16 vCPUs (AMD EPYC).", "r²SCAN+rVV10 levels of a slab (140 atoms): 166 s on 60 vCPUs (Intel Xeon)."]}